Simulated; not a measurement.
{"formula": "Zn(NH3)2(NH2)Br", "space_group": "P2_1/c", "property": "effective masses", "method": {"name": "r²SCAN+rVV10 without spin–orbit coupling or phonons, as the bare bands' conductivity masses, averaged over each edge's carriers at 300 K", "program": "The DFT code and BoltzTraP2 26.3.1", "known_error": "We have no test on bands as narrow as its holes', whose masses depend strongly on the functional, and whose real carriers often hop as small polarons, while in our tests the electrons' masses of 12 semiconductors were 8% off HSE06's."}, "notes": ["A carrier's mass is the harmonic mean over directions.", "The distance to the next band is the least at one k-point, among the states within 0.1 eV of the edge.", "Values are capped at 50 mₑ. A heavier mass is only rough, and the interpolation's noise can make it far too light.", "The remaining notes are on the crystal's structure and ground state.", "The gap in r²SCAN+rVV10 is typically 20 to 30% too narrow, by our tests."], "values": {"electron_mass_mₑ": 0.41, "electron_masses_by_direction_mₑ": {"along b": 0.39, "at 7° from c": 0.41, "at 7° from the normal to the bc plane": 0.42}, "electron_density_of_states_mass_mₑ": 0.4, "effective_density_of_conduction_states_at_300_K_per_cm3": 6.4e+18, "conduction_bottom_at": "Γ", "distance_to_the_next_conduction_band_eV": 1.13, "hole_mass_mₑ": 8.9, "hole_masses_by_direction_mₑ": {"along b": 5.0, "along c": 7.9, "normal to the bc plane": "over 50"}, "hole_density_of_states_mass_mₑ": 12, "effective_density_of_valence_states_at_300_K_per_cm3": 1.1e+21, "valence_top_at": "Γ", "distance_to_the_next_valence_band_eV": 0.0}, "structure": {"cell": {"a": 7.367, "b": 5.92, "c": 14.225, "beta": 119.25}, "sites": [["Zn", "4e", 0.1173, 0.1377, 0.2794], ["N", "4e", 0.1491, 0.6981, 0.7864], ["N", "4e", 0.2824, 0.2417, 0.4372], ["N", "4e", 0.2781, 0.246, 0.2034], ["H", "4e", 0.232, 0.7417, 0.7492], ["H", "4e", 0.2315, 0.1148, 0.9568], ["H", "4e", 0.2358, 0.7434, 0.8652], ["H", "4e", 0.2272, 0.109, 0.6592], ["H", "4e", 0.2769, 0.1151, 0.4847], ["H", "4e", 0.2692, 0.1212, 0.1516], ["H", "4e", 0.4346, 0.2349, 0.9574], ["H", "4e", 0.4313, 0.2327, 0.7591], ["Br", "4e", 0.234, 0.7534, 0.058]], "relaxed_in": "r²SCAN+rVV10", "starting_structure": "a calculated one from the Open Quantum Materials Database"}, "ground_state": {"method": "r²SCAN+rVV10", "program": "dft", "energy_above_hull_meV_per_atom": 0, "magnetic_order": "none"}, "notes_on_the_results": {"notes": ["Holes, whose edge lies at Γ: 5.01 mₑ along b, 7.90 along c and 110 normal to the bc plane, with a harmonic mean of 8.94. Their density-of-states mass, with all bands and valleys, is 12.5 mₑ. At the edge's own wavevector, the next band lies 0.06 eV lower. Among the states within 0.1 eV of the edge, that vertical distance falls to zero."]}, "run_times": {"this_property": ["r²SCAN+rVV10 single point with band energies, 6 runs (52 atoms, 18 k-points): from 7 s (bands at 35 k-points) to 78 s (bands at 258 k-points) on 16 vCPUs, summing to 5.0 min.", "BoltzTraP2, band interpolation and Boltzmann transport (52 atoms, 11 bands, 639 irreducible k-points): 16 s on 4 vCPUs (Intel Xeon).", "Together these used 82 vCPU-minutes."]}}